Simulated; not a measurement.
{"formula": "Rb6CdF8", "space_group": "Fm-3m", "property": "relaxed structure and formation energy", "method": {"name": "r²SCAN", "program": "dft", "known_error": "On oxides and halides in our tests, it missed measured formation enthalpies by 0.07 eV per atom and volumes by 1% on average. Its competing phases and elements may have used any of our builds. Put on one zero, their energies agreed within 0.13 meV per atom in nine of ten, but about one magnetic run in fifty ended in another state."}, "notes": ["A learned potential took the relaxation's first steps, and DFT finished it. No distortion of lower symmetry was looked for, except any that an order of spins or orbitals brings, so the crystal may be unstable against one.", "The hull is built from a list of measured and predicted phases of these elements, in the same method. Most of those were relaxed by a learned potential and then loosely by DFT, which in a few left the potential's cell as it was.", "A label such as F1 counts that element's sites, in the structure's order.", "The formation energy is relative to bcc Rb, hcp Cd and F₂ molecules.", "Our list of phases has no other structure of this formula, so none was compared.", "The gap of a halide in r²SCAN is typically 25 to 35% too narrow, by our tests."], "values": {"formation_energy_eV_per_atom": -2.806, "energy_above_hull_meV_per_atom": 14, "cohesive_energy_eV_per_atom": 3.65, "band_gap_eV": 5.26, "gap_is_direct": false, "least_direct_gap_eV": 5.3, "density_g_per_cm3": 3.78, "volume_Å3_per_atom": 22.75, "magnetic_order": "none", "dimensions_of_bonding": 3, "is_polar": false, "nearest_neighbours_Å": {"Cd–F": 2.26, "Rb–F": 2.77}, "neighbours": {"Rb": "6 F (2 at 2.77 and 4 at 2.82 Å) [RbF₆ octahedron, angles 69 to 111°]", "Cd": "6 F at 2.26 Å [CdF₆ octahedron]", "F1": "6 Rb at 2.77 Å", "F2": "1 Cd at 2.26 Å and 4 Rb at 2.82 Å"}, "shortest_distances_of_other_pairs_Å": {"Rb–Rb": 3.92, "Rb–Cd": 3.92}, "lowest_mixture_of_other_formulas": [{"formula": "RbF", "space_group": "Fm-3m", "share_of_atoms": 0.533, "formation_energy_eV_per_atom": -2.87, "structure_is_from": "the Materials Project"}, {"formula": "Rb2CdF4", "space_group": "I4/mmm", "share_of_atoms": 0.467, "formation_energy_eV_per_atom": -2.763, "structure_is_by_analogy": true}], "energy_above_that_mixture_meV_per_atom": 14}, "structure": {"cell": {"a": 11.094}, "sites": [["Rb", "24d", 0, 0.25, 0.25], ["Cd", "4a", 0, 0, 0], ["F", "8c", 0.25, 0.25, 0.25], ["F", "24e", 0.2042, 0, 0]], "relaxed_in": "r²SCAN", "before_relaxation": {"source": "a calculated one, made by putting other elements into a structure from the Materials Project or the Crystallography Open Database and relaxing it with the learned potential PET-OMat", "space_group": "Fm-3m", "cell": {"a": 11.285}, "sites": [["Rb", "24d", 0, 0.25, 0.25], ["Cd", "4a", 0, 0, 0], ["F", "8c", 0.25, 0.25, 0.25], ["F", "24e", 0.2051, 0, 0]]}}, "notes_on_the_results": {"notes": ["No moments survive from a start with parallel spins.", "The band gap is indirect, from X to Γ. The least direct gap lies at Γ."]}, "run_times": {"relaxation_and_ground_state": ["The learned potential PET-MAD, first guess at the structure, which DFT may not use (15 atoms): 10 s on 4 vCPUs (Intel Xeon).", "r²SCAN single point, 2 runs (15 atoms): 8 s (5×5×5 k-mesh) and 9 s (3×3×3 k-mesh, spin-polarised) on 4 vCPUs (Intel Xeon).", "r²SCAN relaxation (15 atoms, 3×3×3 k-mesh, 5 steps): 10 s on 4 vCPUs (AMD EPYC).", "r²SCAN single point with band energies, 2 runs (15 atoms, 3×3×3 k-mesh): 6 s (bands at 5 k-points) and 9 s (bands at 21 k-points) on 4 vCPUs (Intel Xeon).", "Together these used 3.5 vCPU-minutes."]}}